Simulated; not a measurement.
{"formula": "CuAlTe2", "space_group": "I-42d", "property": "spin–orbit splittings at the band edges", "method": {"name": "r²SCAN with spin–orbit coupling", "program": "dft", "known_error": "In our tests on 11 semiconductors with no atom heavier than tellurium, r²SCAN's split-off energies were typically 5% under the measured ones (in Carrier and Wei, arXiv:cond-mat/0403409), while its gaps are usually too narrow, and its spin splittings have had only one test against measurement (Sakano et al., arXiv:1205.3005)."}, "notes": ["The bands, and so the gap, were made self-consistent with spin–orbit coupling, with no atom moved.", "The remaining notes are on the crystal's structure and ground state.", "r²SCAN+rVV10 puts Cu's and Ag's filled d levels too high, so such a compound's gap is typically 0.6 to 1.1 eV too narrow, and can close.", "With spin–orbit coupling a gap in r²SCAN+rVV10 is usually too narrow, so it needn't be nearer the real one than the gap without."], "structure": {"cell": {"a": 6.015, "c": 11.953}, "sites": [["Cu", "4a", 0, 0, 0], ["Al", "4b", 0, 0, 0.5], ["Te", "8d", 0.2408, 0.25, 0.125]], "relaxed_in": "r²SCAN+rVV10", "starting_structure": "a calculated one from the Materials Project"}, "values": {"r²SCAN_gap_without_the_coupling_eV": 1.72, "r²SCAN_gap_with_the_coupling_eV": 1.57, "valence_top_at": "Γ", "conduction_bottom_at": "Γ", "valence_split_off_energy_eV": 0.49, "valence_spin_splitting_meV": 1, "valence_spin_splitting_coefficient_α_eV_Å": 0.12, "conduction_spin_splitting_meV": 0, "conduction_spin_splitting_coefficient_α_eV_Å": "under 0.05"}, "measured": ["The measured band gap is 2.18 eV, at 80 K, by optical absorption, on a single crystal, taken here to be of the form with space group I-42d (Bodnar, 2003).", "A measured gap includes the effects of vibrations and of spin–orbit coupling, which usually narrow it, and an optical one is lower again by the exciton's binding. Where the gap is indirect, a value that isn't said to be direct or indirect may be the lowest direct gap.", "Measured: band gap 2.06 eV.", "Measured: band gap 2.06 eV (approximate).", "Measured: band gap 2.06 eV (chalcopyrite, 300 K)."], "ground_state": {"method": "r²SCAN+rVV10", "program": "dft", "energy_above_hull_meV_per_atom": 0, "magnetic_order": "none"}, "notes_on_the_results": {"notes": ["Without the coupling, the valence edge at Γ has three levels within 73 meV. With it, the second pair of levels there lies 48 meV lower than the first, and the third 514 meV lower. That fits one threefold level which the crystal field has split, with a split-off energy of 486 meV, though the levels' orbitals weren't examined.", "Without the coupling, the conduction edge isn't a threefold level that lies clear of the other bands, so it gets no split-off energy.", "Spins at the valence edge: the band's two branches lie 1.3 meV apart. The edge lies 0.005 Å⁻¹ from Γ, where time reversal makes them meet, and under 1 meV higher than the band there. Near Γ they part by 2αk, with a linear coefficient α of 0.12 eV Å across [0 0 1] and next to nothing along it. The spins turn the opposite way to k as k goes round the point, in Dresselhaus's pattern. Their component along any one axis makes up at most 50% of their squared length, with each direction of k weighted by its splitting squared.", "Spins at the conduction edge: the band's two branches lie within 1 meV of each other. Near Γ they have no splitting that is linear in k, or one with a coefficient under 0.05 eV Å."]}, "run_times": {"this_property": ["r²SCAN single point, 2 runs (8 atoms): 5 s (75 k-points) and 18 s (200 k-points) on 4 vCPUs.", "r²SCAN single point with band energies, 2 runs (8 atoms, 75 k-points): 21 s (bands at 27 k-points) and 30 s (bands at 49 k-points) on 4 vCPUs (Intel Xeon).", "r²SCAN+SOC single point with band energies (8 atoms, 75 k-points, with a search for the band edges): 1.8 min on 16 vCPUs (AMD EPYC).", "Together these used 33 vCPU-minutes."]}}